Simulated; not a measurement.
{"formula": "Ni5GeAs", "space_group": "P4/mmm", "property": "relaxed structure and formation energy", "method": {"name": "r²SCAN", "program": "dft", "known_error": "On alloys and other crystals with few anions or none in our tests, it missed measured formation enthalpies by 0.05 eV per atom and volumes by 1.5% on average. Its competing phases and elements may have used any of our builds. Put on one zero, their energies agreed within 0.13 meV per atom in nine of ten, but about one magnetic run in fifty ended in another state."}, "notes": ["A learned potential took the relaxation's first steps, and DFT finished it. No distortion of lower symmetry was looked for, except any that an order of spins or orbitals brings, so the crystal may be unstable against one.", "The hull is built from a list of measured and predicted phases of these elements, in the same method. Most of those were relaxed by a learned potential and then loosely by DFT, which in a few left the potential's cell as it was.", "In our tests the cohesive energies of 22 transition metals missed by 0.4 eV per atom on average, and a compound carries its elements' errors in proportion.", "The states at the Fermi level are averaged over about 0.1 eV.", "A label such as Ni1 counts that element's sites, in the structure's order.", "The formation energy is relative to ferromagnetic fcc Ni, diamond Ge and black As (not its usual form).", "Our list of phases has no other structure of this formula, so none was compared."], "structure": {"cell": {"a": 3.63, "c": 6.332}, "sites": [["Ni", "1a", 0, 0, 0], ["Ni", "4i", 0, 0.5, 0.2686], ["Ge", "1c", 0.5, 0.5, 0], ["As", "1b", 0, 0, 0.5]], "relaxed_in": "r²SCAN", "before_relaxation": {"source": "a calculated one from the Alexandria database", "space_group": "P4/mmm", "cell": {"a": 3.681, "c": 6.374}, "sites": [["Ni", "1a", 0, 0, 0], ["Ni", "4i", 0, 0.5, 0.27], ["Ge", "1c", 0.5, 0.5, 0], ["As", "1b", 0, 0, 0.5]]}}, "values": {"formation_energy_eV_per_atom": -0.236, "energy_above_hull_meV_per_atom": 11, "cohesive_energy_eV_per_atom": 4.52, "band_gap_eV": 0.0, "states_at_fermi_level_per_eV_per_atom": 0.6, "unenhanced_sommerfeld_coefficient_mJ_per_K2_per_mol_of_atoms": 1.4, "density_g_per_cm3": 8.78, "volume_Å3_per_atom": 11.92, "magnetic_order": "none", "dimensions_of_bonding": 3, "is_polar": false, "nearest_neighbours_Å": {"Ni–As": 2.33, "Ni–Ge": 2.49, "Ni–Ni": 2.49}, "neighbours": {"Ni1": "8 Ni at 2.49 Å and 4 Ge at 2.57 Å [cuboctahedron]", "Ni2": "2 As at 2.33 Å, 7 Ni (2 at 2.49, 4 at 2.57 and 1 at 2.93 Å) and 2 Ge at 2.49 Å", "Ge": "12 Ni (8 at 2.49 and 4 at 2.57 Å) [cuboctahedron]", "As": "8 Ni at 2.33 Å [AsNi₈ cube]"}, "shortest_distances_of_other_pairs_Å": {"Ge–Ge": 3.63}, "lowest_mixture_of_other_formulas": [{"formula": "Ni3Ge", "space_group": "Pm-3m", "share_of_atoms": 0.571, "formation_energy_eV_per_atom": -0.244, "structure_is_from": "the Materials Project"}, {"formula": "Ni12As5", "space_group": "I4/m", "share_of_atoms": 0.296, "formation_energy_eV_per_atom": -0.224, "structure_is_by_analogy": true}, {"formula": "Ni11As8", "space_group": "P4_12_12", "share_of_atoms": 0.132, "formation_energy_eV_per_atom": -0.309, "structure_is_from": "the Materials Project"}], "energy_above_that_mixture_meV_per_atom": 11}, "notes_on_the_results": {"notes": ["The relaxed crystal is itself among the listed phases, one from Alexandria.", "No lower state came from starting with parallel spins."]}, "run_times": {"relaxation_and_ground_state": ["The learned potential PET-OMat, first guess at the structure, which DFT may not use (7 atoms): 14 s on 4 vCPUs (Intel Xeon).", "r²SCAN single point, 5 runs (7 atoms): from 6 s (100 k-points, spin-polarised) to 11 s (1,000 k-points) on 4 vCPUs, summing to 44 s.", "r²SCAN relaxation (7 atoms, 400 k-points, 8 steps): 11 s on 4 vCPUs (AMD EPYC).", "r²SCAN single point with band energies (7 atoms, 512 k-points, bands at 233 k-points): 13 s on 4 vCPUs (AMD EPYC).", "Together these used 5.5 vCPU-minutes."]}}